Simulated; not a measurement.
{"formula": "Sr2Al(CO3)F5", "space_group": "P2_1/c", "property": "lattice thermal conductivity", "of": {"temperature_K": 600}, "method": {"name": "the phonons' Boltzmann equation with three-phonon, four-phonon and isotope scattering, and wave-like tunnelling between branches, on forces from r²SCAN", "program": "The DFT code, phono3py 4.13 and FourPhonon 1.3, with our own scripts for the force constants", "known_error": "In our tests near 300 K, some in PBEsol, crystals that were too anharmonic for this method or had imaginary modes came out at 0.3 to 4 times the measured value."}, "notes": ["An element's sites are numbered in the order in which the structure lists them.", "Wavevectors q are in the reciprocal axes of the conventional cell.", "The remaining notes are on the crystal's structure and ground state.", "The gap in r²SCAN is typically 20 to 30% too narrow, by our tests."], "caution": "Some of these results are doubtful; see the notes after them.", "values": {"conductivity_W_per_m_K": null}, "structure": {"cell": {"a": 5.466, "b": 8.672, "c": 13.449, "beta": 105.09}, "sites": [["Sr", "4e", 0.1936, 0.1099, 0.4023], ["Sr", "4e", 0.1949, 0.6394, 0.4112], ["Al", "4e", 0.3016, 0.6286, 0.6685], ["C", "4e", 0.3254, 0.1254, 0.6403], ["O", "4e", 0.0905, 0.1214, 0.589], ["O", "4e", 0.3808, 0.1298, 0.7391], ["O", "4e", 0.4971, 0.1247, 0.5906], ["F", "4e", 0.0115, 0.1285, 0.9304], ["F", "4e", 0.1706, 0.7251, 0.2336], ["F", "4e", 0.1762, 0.0277, 0.2266], ["F", "4e", 0.3884, 0.722, 0.0893], ["F", "4e", 0.4086, 0.0073, 0.0869]], "relaxed_in": "r²SCAN", "starting_structure": "a measured one from the Crystallography Open Database"}, "ground_state": {"method": "r²SCAN", "program": "dft", "energy_above_hull_meV_per_atom": 0, "magnetic_order": "none"}, "notes_on_the_results": {"notes": ["The conductivity isn't settled, since at 600 K the calculated widths of its phonons are on average 9.1% of their frequencies, and we trust this perturbation theory only up to 8%. Without four-phonon scattering, whose calculated rates are unsure once they are so high, the mean width would be 5.5%. The fitted force constants give no imaginary phonon.", "The solution itself came to 1.11 W/(m K), as a mean over directions. That and the figures below may be far off, and count as no values. In our tests, crystals that were too anharmonic mostly came out at 0.4 to 0.9 times their measured conductivities, but CuI at 4 times. The force constants were fitted to the forces in 70 randomly displaced supercells, with Born charges found by perturbation theory with r²SCAN.", "By direction, the solution came to 1.09 W/(m K) along a, 0.97 along b and 1.26 along c.", "The heat capacity is 2.90 MJ/(m³ K). In displacements as large as classical thermal motion's, the cubic forces are 20% of the harmonic ones. The strongest bonds set that figure, which says little of a loosely held atom. Over all the modes, most of which carry little heat, the phonons' widths are on average 9.1% of their frequencies, and would be 5.5% without four-phonon scattering. Four-phonon collisions make 21% of the scattering of those that carry the heat.", "Half of the heat is carried by phonons below 45 cm⁻¹, and nine tenths below 155, in a spectrum that reaches 1537 and whose widest gap runs from 1106 to 1423. Half is carried by free paths of over 8.0 nm, in modes that hold 0.35% of the heat capacity. Half is carried by phonons that are faster than 2.8 km/s, and half by those that live longer than 2.8 ps. These medians follow whichever modes still carry the heat, so more scattering can raise them.", "By frequency, in steps of 50 cm⁻¹ from zero, the shares of the heat are 58, 24, 7, 2, 1, 0, 1, 0 and 0%, with 5% above 450. By branch, counted from the lowest at each wavevector, the first 6 carry 23, 28, 13, 2, 7 and 1%, and the other 138 together 26%.", "These are the 8 modes with the largest shares of the heat on this mesh of 105 wavevectors, each with its number of equivalent wavevectors, its frequency, speed and lifetime, and their joint share: branch 3 at q = (0, 1/5, 0), ×2, 36 cm⁻¹, 4.5 km/s, 7.3 ps, 5.9%; branch 2 at q = (1/7, 0, 0), ×2, 30 cm⁻¹, 3.4 km/s, 8.4 ps, 4.7%; branch 2 at q = (1/7, 1/5, 0), ×4, 34 cm⁻¹, 3.3 km/s, 5.0 ps, 4.1%; branch 2 at q = (0, 1/5, 1/3), ×4, 38 cm⁻¹, 3.5 km/s, 4.0 ps, 3.8%; branch 2 at q = (0, 0, 1/3), ×2, 25 cm⁻¹, 2.8 km/s, 8.9 ps, 3.3%; branch 1 at q = (1/7, 1/5, 0), ×4, 26 cm⁻¹, 2.3 km/s, 8.1 ps, 3.3%; branch 3 at q = (1/7, 0, 0), ×2, 48 cm⁻¹, 4.6 km/s, 3.3 ps, 3.2%; branch 2 at q = (0, 1/5, 0), ×2, 26 cm⁻¹, 3.3 km/s, 6.7 ps, 2.8%. The modes nearest Γ also stand for the longer waves that the mesh misses, so their shares, and those of the lowest frequencies, depend on the mesh. The four-phonon rates are sampled at random, so the lifetime and share of a mode that is scattered mostly that way can be far off.", "It would be 18% higher without four-phonon scattering, the same with one isotope of each element, and the same by relaxation times. Tunnelling between modes gives 52% of it, or 0.58 W/(m K), which is left out of the shares of the heat above. Our own correction for the longest sound waves, which phono3py's mesh samples poorly, gives 10% of the conductivity. In grains of 100 nm, whose walls scatter every phonon, it is 1.05 W/(m K), or 95% as much. That includes 0.58 W/(m K) of tunnelling, which was calculated again with the walls' scattering added to the modes' widths. Of the heat in those grains, tunnelling aside, half is carried below 48 cm⁻¹ and nine tenths below 175, and the lowest three branches carry 60%. With tunnelling, the conductivity within such a grain is 1.02 W/(m K) along a, 0.90 along b and 1.21 along c. Tunnelling isn't calculated again for the mean values without four-phonon scattering and with one isotope of each element, but is held at 0.58 W/(m K).", "By the fitted force constants, the lowest optical mode at Γ is 46 cm⁻¹, moving the atoms mostly along b, with 60% of its kinetic energy on Sr (36% on Sr1 and 24% on Sr2), 26% on F and 10% on O; and the lowest mode of the waves that double the cell, at q = (0, 0, 1/2), is 27 cm⁻¹, moving the atoms mostly along b, with 51% of its kinetic energy on Sr (29% on Sr1 and 22% on Sr2), 26% on F and 13% on O. Under 40 cm⁻¹ the fit can be off by tens of cm⁻¹, and can hide a weak instability. A mode can be low because its atoms are heavy, so these shares needn't show which atom is held most loosely.", "At 600 K its phonons are strongly damped. Heat then also shifts their frequencies, which is left out, and can change the value by a third or more.", "A separate calculation of its harmonic spectrum, by frozen waves, found no imaginary mode at its own wavevectors."]}, "run_times": {"this_property": ["Drawing of randomly displaced supercells: 7 s on 4 vCPUs (Intel Xeon).", "r²SCAN single point, 74 runs: from 13 s (144 atoms, 2 k-points) to 60 s (240 atoms, 4 k-points) on 16 vCPUs (AMD EPYC), summing to 33 min.", "r²SCAN DFPT permittivity and Born charges with their ground state (48 atoms, 20 k-points, further k-points of its own for the field's response): 40 s on 16 vCPUs (AMD EPYC).", "phono3py and FourPhonon, phonon Boltzmann transport with three-phonon scattering and randomly sampled four-phonon processes, after a fit of force constants to given forces (48 atoms, 105 three-phonon q-points): 27 min on 16 vCPUs (AMD EPYC).", "Together these used 16 vCPU-hours."]}}